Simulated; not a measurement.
{"material": "amorphous Ge₇₈Pb₂₂ oxide", "family": "optical oxide films and glasses", "design": {"base": "Ge", "second": "Pb", "second_percent": 22, "third": null, "third_percent": 0, "fourth": null, "fourth_percent": 0}, "nominal_atomic_percent": {"Ge": 28.06, "O": 64.03, "Pb": 7.91}, "method": "One cell of this glass, which learned potentials quenched from the melt and DFT then relaxed. One cell's values scatter about the glass's. Springs kept the hot anions from pairing. So fast a quench leaves more disorder than a real glass has, and the composition may really crystallise or unmix. VASP then calculated the cells in r²SCAN+rVV10 at one k-point, without spin. A cell counts as relaxed if no force is over 0.15 eV/Å. A learned potential proposes how the ions follow a strain or a field, and directions in which it slides are pinned. That can leave one cell's modulus a fifth too high. The moduli are Voigt's averages, an upper bound. Neighbours are counted within 1.32 times the cation's usual distance to its three nearest anions, and their means are over the cations. The mean bond length averages each kind of bond's median. The formation energy is from the elements' crystals and molecules, whose runs had their own cutoff and k-meshes, with no correction. The electrons' responses are plain r²SCAN's. The spectrum is of independent electrons on a finer mesh, with the empty bands raised by HSE06's shift. Tauc's line is fitted where α is 30,000 to 200,000 per cm, and no gap is given where it ends well below the cells' lowest transitions. The index is at 633 nm, from ε∞ in a finite field, with that spectrum's dispersion.", "check_against_measurements": {"summary": "Against measurements on dense films and bulk glasses of oxides and oxynitrides, this method's mean error, and its root-mean-square error in a change, were: density 1% low and 5% (45 cases); Young's modulus 18% low and 21% (29 cases); index 1% high and 3% (34 cases); dielectric constant κ 3% low and 37% (76 cases); Tauc gap 13% low and 23% (31 cases, and 1 with no value). Over amorphous materials of all sorts, they were 1% high and 2% for 50 bond lengths, and 1% high and 13% for 53 coordination numbers. No formation energy or thermal conductivity was compared.", "properties": {"density": {"bar": "met", "least_change_taken_as_resolved": "12%"}, "Young's modulus": {"bar": "missed, with an error in a change of 21% (23% among films), against a bar of 11% and 64% for predicting no change", "least_change_taken_as_resolved": "26%"}, "refractive index": {"bar": "missed, with an error in a change of 4.1% among films, against a bar of 3.5% and 19% for predicting no change", "least_change_taken_as_resolved": "7%"}, "dielectric constant κ": {"bar": "missed, with an error in a change of 37% (45% among films), against a bar of 15% and 90% for predicting no change", "least_change_taken_as_resolved": "57%"}, "Tauc gap": {"bar": "missed, with an error in a change of 23%, against a bar of 9% and 39% for predicting no change", "least_change_taken_as_resolved": "26%"}, "mean bond length": {"bar": "missed, with an error in a change of 2.7% among films, against a bar of 2% and 22% for predicting no change", "least_change_taken_as_resolved": "4%"}, "mean coordination number": {"bar": "missed, with an error in a change of 13% (15% among films), against a bar of 10% and 69% for predicting no change", "least_change_taken_as_resolved": "17%"}}}, "atoms_in_the_cell": {"Ge": 28, "O": 64, "Pb": 8}, "density_g_per_cm3": 4.98, "youngs_modulus_gpa": 37.546, "mean_coordination": 4.5, "mean_bond_length_angstrom": 1.996, "formation_energy_ev_per_atom": -1.675, "static_dielectric_constant": 9.464, "refractive_index": 1.836, "tauc_gap_ev": 3.996, "bulk_modulus_gpa": 29.08, "shear_modulus_gpa": 14.611, "electronic_dielectric_constant": 3.26, "hse06_gap_between_levels_at_gamma_ev": 3.89, "failures": [], "structure_from_the_learned_potential": {"cubic_cell_side_angstrom": 11.825, "positions_angstrom": {"Ge": [[4.418, 5.127, 3.234], [1.783, 3.364, 11.294], [5.977, 9.748, 9.876], [0.652, 3.683, 6.888], [7.757, 2.647, 10.842], [11.744, 10.505, 1.039], [6.036, 3.828, 5.885], [3.933, 7.861, 8.93], [3.338, 9.177, 5.891], [0.029, 1.766, 2.151], [11.002, 8.042, 8.621], [2.027, 8.706, 11.639], [1.785, 6.783, 7.39], [7.75, 1.936, 4.297], [0.258, 6.134, 11.248], [10.023, 3.387, 9.052], [8.38, 7.702, 3.618], [10.599, 3.547, 0.267], [10.217, 11.772, 4.239], [6.763, 0.696, 1.329], [5.185, 8.128, 3.786], [9.753, 9.433, 6.121], [3.503, 2.348, 6.809], [8.946, 10.083, 1.663], [2.066, 3.012, 4.178], [4.993, 8.881, 0.889], [8.895, 9.562, 8.878], [3.798, 11.195, 7.979]], "O": [[8.739, 8.924, 4.802], [10.795, 10.714, 5.511], [2.65, 11.17, 9.268], [3.124, 1.986, 5.121], [7.65, 1.103, 11.673], [5.063, 0.713, 1.175], [8.597, 2.365, 9.296], [2.161, 7.702, 5.934], [10.984, 3.035, 7.577], [6.401, 2.147, 5.397], [8.788, 3.782, 11.764], [4.544, 3.753, 6.805], [10.807, 5.346, 0.359], [10.086, 10.806, 2.786], [0.932, 7.804, 8.523], [7.264, 1.851, 2.597], [3.326, 10.928, 6.266], [2.745, 9.376, 4.181], [11.03, 2.95, 10.443], [5.642, 7.356, 0.651], [5.345, 10.09, 11.468], [10.764, 8.157, 6.782], [9.127, 6.168, 3.802], [8.655, 0.523, 4.768], [11.0, 7.079, 10.227], [1.158, 7.281, 0.424], [1.677, 2.079, 2.772], [8.591, 10.134, 7.259], [10.307, 2.579, 1.748], [7.716, 9.945, 10.072], [4.972, 8.613, 5.442], [0.577, 3.219, 0.77], [5.421, 10.888, 8.702], [3.563, 9.093, 7.761], [5.229, 4.732, 1.778], [9.574, 5.035, 8.924], [5.177, 9.451, 2.602], [3.317, 6.39, 8.205], [0.656, 3.487, 5.138], [4.202, 1.13, 7.782], [11.392, 1.119, 3.789], [7.438, 10.912, 1.669], [6.18, 3.341, 10.801], [0.919, 10.04, 11.383], [5.703, 4.661, 4.343], [3.972, 6.872, 3.366], [8.679, 8.397, 2.024], [0.841, 9.759, 2.301], [3.425, 3.524, 0.002], [10.649, 9.748, 9.137], [3.1, 8.076, 10.445], [7.271, 4.689, 6.682], [0.253, 0.414, 1.006], [0.744, 5.423, 7.096], [1.962, 1.887, 10.421], [3.186, 9.139, 1.073], [1.979, 2.811, 7.594], [10.148, 10.09, 0.366], [9.095, 7.788, 8.762], [2.831, 4.51, 3.674], [8.614, 3.448, 4.288], [5.623, 8.071, 9.355], [1.333, 4.95, 10.535], [6.687, 7.264, 3.677]], "Pb": [[4.429, 1.562, 10.874], [0.716, 0.217, 9.658], [8.752, 6.298, 10.519], [2.948, 11.041, 2.694], [1.487, 7.715, 3.475], [7.741, 4.606, 2.475], [4.884, 5.27, 11.456], [9.287, 4.998, 5.905]]}}, "structure_relaxed_by_dft": {"cubic_cell_side_angstrom": 11.628, "positions_angstrom": {"Ge": [[4.468, 4.994, 3.072], [1.705, 3.376, 11.13], [5.927, 9.582, 9.775], [0.617, 3.504, 6.718], [7.473, 2.55, 10.549], [11.517, 10.371, 0.979], [5.929, 3.864, 5.878], [3.939, 7.651, 8.83], [3.26, 8.954, 5.83], [0.011, 1.787, 2.041], [10.812, 7.891, 8.471], [2.014, 8.564, 11.478], [1.773, 6.56, 7.335], [7.627, 1.925, 4.368], [0.12, 6.072, 11.1], [9.785, 3.252, 8.822], [8.351, 7.606, 3.531], [10.276, 3.49, 0.224], [10.085, 11.621, 4.141], [6.532, 0.71, 1.423], [5.166, 7.947, 3.785], [9.662, 9.346, 5.999], [3.484, 2.26, 6.671], [8.766, 9.959, 1.553], [2.121, 2.912, 4.015], [4.944, 8.74, 0.946], [8.773, 9.491, 8.733], [3.798, 10.985, 7.874]], "O": [[8.645, 8.92, 4.645], [10.765, 10.569, 5.37], [2.69, 11.022, 9.209], [3.169, 1.869, 4.967], [7.324, 1.079, 11.5], [4.817, 0.688, 1.366], [8.378, 2.195, 9.05], [2.117, 7.468, 5.872], [10.716, 2.854, 7.337], [6.323, 2.149, 5.524], [8.485, 3.721, 11.445], [4.357, 3.781, 6.682], [10.463, 5.279, 0.394], [9.928, 10.756, 2.618], [0.934, 7.588, 8.484], [7.096, 1.862, 2.664], [3.273, 10.724, 6.182], [2.698, 9.171, 4.132], [10.787, 2.87, 10.236], [5.687, 7.269, 0.625], [5.213, 9.981, 11.317], [10.648, 8.022, 6.626], [9.202, 6.135, 3.759], [8.517, 0.474, 4.754], [10.658, 6.995, 10.08], [1.058, 7.19, 0.471], [1.72, 1.965, 2.619], [8.519, 10.12, 7.123], [9.998, 2.497, 1.678], [7.659, 9.826, 10.013], [4.908, 8.36, 5.453], [0.476, 3.238, 0.794], [5.443, 10.671, 8.526], [3.495, 8.902, 7.707], [5.338, 4.593, 1.642], [9.373, 4.918, 8.685], [5.163, 9.312, 2.65], [3.324, 6.165, 8.129], [0.73, 3.474, 4.964], [4.241, 1.118, 7.694], [11.221, 1.211, 3.714], [7.235, 10.73, 1.686], [5.918, 3.257, 10.353], [0.932, 9.899, 11.147], [5.699, 4.525, 4.238], [3.99, 6.719, 3.23], [8.583, 8.259, 1.91], [0.781, 9.626, 2.262], [3.326, 3.542, 0.078], [10.534, 9.615, 8.974], [3.142, 7.864, 10.369], [7.091, 4.81, 6.692], [0.227, 0.47, 0.861], [0.69, 5.212, 7.116], [1.891, 1.899, 10.252], [3.138, 8.952, 1.155], [1.886, 2.54, 7.415], [9.939, 9.975, 0.233], [8.876, 7.713, 8.504], [2.865, 4.391, 3.458], [8.538, 3.411, 4.36], [5.641, 7.889, 9.235], [1.207, 4.921, 10.343], [6.682, 7.092, 3.68]], "Pb": [[4.216, 1.43, 10.713], [0.68, 0.208, 9.424], [8.378, 6.201, 10.205], [2.949, 10.978, 2.759], [1.414, 7.584, 3.328], [7.781, 4.513, 2.451], [4.811, 5.179, 11.163], [9.159, 5.066, 5.929]]}}, "run_times": ["melt and quench on the learned potential PET-MAD-S 1.6 (with VASP's single points, to correct its pressure), 6 runs (100 atoms): 8,330 to 11,975 s each on 4 vCPUs (AMD EPYC, Intel Xeon).", "r²SCAN+rVV10 relaxation in VASP, 6 runs (100 atoms): 1,233 to 4,257 s each on 16 vCPUs (AMD EPYC, Intel Xeon).", "r²SCAN response to a field in VASP, 4 runs (100 atoms): 1,482 to 4,002 s each on 16 vCPUs (AMD EPYC, Intel Xeon).", "r²SCAN response to a field in VASP (again, by damped steps, as the Born charges had missed their sum rule), 2 runs (100 atoms): 2,643 to 4,810 s each on 16 vCPUs (AMD EPYC, Intel Xeon).", "r²SCAN+rVV10 force constants in VASP, 4 runs (100 atoms): 1,239 to 1,872 s each on 16 vCPUs (AMD EPYC).", "r²SCAN+rVV10 elastic constants in VASP, 6 runs (100 atoms): 1,847 to 4,219 s each on 16 vCPUs (AMD EPYC, Intel Xeon).", "HSE06 levels in VASP, 4 runs (100 atoms): 312 to 460 s each on 16 vCPUs (Intel Xeon).", "r²SCAN optical spectrum in VASP, 4 runs (100 atoms): 951 to 1,465 s each on 16 vCPUs (AMD EPYC, Intel Xeon)."]}